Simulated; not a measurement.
{"series": "Ions by the loss of acac from GaMeₙ(acac), in the gas", "what_changes": "the number of Me ligands, n", "about": "These values are gathered from the members' own records, and the series may have further members that aren't given here. A pair of members is compared in the methods that have both. The methods disagree on it if two put it in opposite orders, each by more than any stated margin, and it's otherwise too close to tell if one is within that margin. Signs are counted likewise. A percentage is null where the mean size is within the margin. Agreement between methods doesn't show that they're right.", "quantities": [{"quantity": "the threshold at 0 K of dissociative attachment, with the electron on what is lost, in eV", "methods_and_checks": ["A threshold is the least energy that an electron has to bring for the parts at rest, with no barrier or resonance calculated, and a negative one means that the step gives out energy. Single points in PySCF, in a triple-zeta basis with diffuse functions (quadruple zeta for CCSD(T)), on ωB97X-D3(BJ) structures, with a shared spin–orbit shift and, unless the value is vertical, zero-point energy. A member may never have been made. Each ion has the lowest form that any start reached. Other isomers weren't searched for, and may lie lower. Thresholds of attachment aren't checked against measurements."], "members": [{"member": "e⁻ + Ga(acac) → Ga + acac⁻", "ωB97M-V": 1.57, "PBE0-D3(BJ)": 1.56, "r²SCAN-D4": 1.62, "B2GP-PLYP-D3(BJ)": 1.67, "CCSD(T)": 1.58}, {"member": "e⁻ + GaMe2(acac) → GaMe2 + acac⁻", "ωB97M-V": 1.95, "PBE0-D3(BJ)": 1.89, "r²SCAN-D4": 1.9, "B2GP-PLYP-D3(BJ)": 2.05}], "agreement": {"margin": 0.05, "all methods": {"on_each_member's_sign": {"agree": 2, "disagree": 0}, "on_each_pair's_order": {"agree": 1, "disagree": 0}}, "PBE0-D3(BJ) against ωB97M-V": {"on_each_member's_sign": {"agree": 2, "disagree": 0}, "on_each_pair's_order": {"agree": 1, "disagree": 0}, "mean_difference": -0.035, "mean_absolute_difference_as_percent_of_the_mean_size": 2.0, "mean_absolute_difference_in_changes_between_members_as_percent_of_their_mean_size": 13.2}, "r²SCAN-D4 against ωB97M-V": {"on_each_member's_sign": {"agree": 2, "disagree": 0}, "on_each_pair's_order": {"agree": 1, "disagree": 0}, "mean_difference": 0.0, "mean_absolute_difference_as_percent_of_the_mean_size": 2.8, "mean_absolute_difference_in_changes_between_members_as_percent_of_their_mean_size": 26.3}, "B2GP-PLYP-D3(BJ) against ωB97M-V": {"on_each_member's_sign": {"agree": 2, "disagree": 0}, "on_each_pair's_order": {"agree": 1, "disagree": 0}, "mean_difference": 0.1, "mean_absolute_difference_as_percent_of_the_mean_size": 5.7, "mean_absolute_difference_in_changes_between_members_as_percent_of_their_mean_size": 0.0}}}, {"quantity": "the threshold at 0 K of dissociative ionisation, in eV", "methods_and_checks": ["A threshold is the least energy that an electron has to bring for the parts at rest, with no barrier or resonance calculated, and a negative one means that the step gives out energy. Single points in PySCF, in a triple-zeta basis with diffuse functions (quadruple zeta for CCSD(T)), on ωB97X-D3(BJ) structures, with a shared spin–orbit shift and, unless the value is vertical, zero-point energy. A member may never have been made. Each ion has the lowest form that any start reached. Other isomers weren't searched for, and may lie lower. The check that follows covers only the members that are marked as within it. On 16 measured thresholds of dissociative ionisation (of halomethanes, three hydrides and three carbonyls), ωB97M-V is off by a mean of 0.25 eV (2.1%), which passes the limit of 3% that was set beforehand, as do its trends."], "members": [{"member": "e⁻ + Ga(acac) → Ga⁺ + acac + 2 e⁻", "ωB97M-V": 10.2, "PBE0-D3(BJ)": 10.29, "r²SCAN-D4": 10.49, "B2GP-PLYP-D3(BJ)": 10.43, "CCSD(T)": 10.3}, {"member": "e⁻ + GaMe2(acac) → GaMe2⁺ + acac + 2 e⁻", "ωB97M-V": 10.55, "PBE0-D3(BJ)": 10.48, "r²SCAN-D4": 10.61, "B2GP-PLYP-D3(BJ)": 10.74}], "agreement": {"margin": 0.05, "all methods": {"on_each_member's_sign": {"agree": 2, "disagree": 0}, "on_each_pair's_order": {"agree": 1, "disagree": 0}}, "PBE0-D3(BJ) against ωB97M-V": {"on_each_member's_sign": {"agree": 2, "disagree": 0}, "on_each_pair's_order": {"agree": 1, "disagree": 0}, "mean_difference": 0.01, "mean_absolute_difference_as_percent_of_the_mean_size": 0.8, "mean_absolute_difference_in_changes_between_members_as_percent_of_their_mean_size": 45.7}, "r²SCAN-D4 against ωB97M-V": {"on_each_member's_sign": {"agree": 2, "disagree": 0}, "on_each_pair's_order": {"agree": 1, "disagree": 0}, "mean_difference": 0.175, "mean_absolute_difference_as_percent_of_the_mean_size": 1.7, "mean_absolute_difference_in_changes_between_members_as_percent_of_their_mean_size": 65.7}, "B2GP-PLYP-D3(BJ) against ωB97M-V": {"on_each_member's_sign": {"agree": 2, "disagree": 0}, "on_each_pair's_order": {"agree": 1, "disagree": 0}, "mean_difference": 0.21, "mean_absolute_difference_as_percent_of_the_mean_size": 2.0, "mean_absolute_difference_in_changes_between_members_as_percent_of_their_mean_size": 11.4}}}, {"quantity": "the threshold at 0 K of dissociative attachment, with the electron on what remains, in eV", "methods_and_checks": ["A threshold is the least energy that an electron has to bring for the parts at rest, with no barrier or resonance calculated, and a negative one means that the step gives out energy. Single points in PySCF, in a triple-zeta basis with diffuse functions (quadruple zeta for CCSD(T)), on ωB97X-D3(BJ) structures, with a shared spin–orbit shift and, unless the value is vertical, zero-point energy. A member may never have been made. Each ion has the lowest form that any start reached. Other isomers weren't searched for, and may lie lower. Thresholds of attachment aren't checked against measurements."], "members": [{"member": "e⁻ + Ga(acac) → Ga⁻ + acac", "note": "One determinant may give only part of the spin–orbit lowering of the free Ga⁻, so thresholds that produce it may be too high.", "ωB97M-V": 4.11, "PBE0-D3(BJ)": 3.92, "r²SCAN-D4": 3.9, "B2GP-PLYP-D3(BJ)": 4.31, "CCSD(T)": 4.07}, {"member": "e⁻ + GaMe2(acac) → GaMe2⁻ + acac", "ωB97M-V": 3.69, "PBE0-D3(BJ)": 3.69, "r²SCAN-D4": 3.73, "B2GP-PLYP-D3(BJ)": 3.93}], "agreement": {"margin": 0.05, "all methods": {"on_each_member's_sign": {"agree": 2, "disagree": 0}, "on_each_pair's_order": {"agree": 1, "disagree": 0}}, "PBE0-D3(BJ) against ωB97M-V": {"on_each_member's_sign": {"agree": 2, "disagree": 0}, "on_each_pair's_order": {"agree": 1, "disagree": 0}, "mean_difference": -0.095, "mean_absolute_difference_as_percent_of_the_mean_size": 2.4, "mean_absolute_difference_in_changes_between_members_as_percent_of_their_mean_size": 45.2}, "r²SCAN-D4 against ωB97M-V": {"on_each_member's_sign": {"agree": 2, "disagree": 0}, "on_each_pair's_order": {"agree": 1, "disagree": 0}, "mean_difference": -0.085, "mean_absolute_difference_as_percent_of_the_mean_size": 3.2, "mean_absolute_difference_in_changes_between_members_as_percent_of_their_mean_size": 59.5}, "B2GP-PLYP-D3(BJ) against ωB97M-V": {"on_each_member's_sign": {"agree": 2, "disagree": 0}, "on_each_pair's_order": {"agree": 1, "disagree": 0}, "mean_difference": 0.22, "mean_absolute_difference_as_percent_of_the_mean_size": 5.6, "mean_absolute_difference_in_changes_between_members_as_percent_of_their_mean_size": 9.5}}}]}